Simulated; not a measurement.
{"material": "V₃Pd on ZnS(110)", "family": "metallic compounds on III–V and II–VI semiconductors", "design": {"semiconductor": "ZnS", "face": "(110)", "contact": "V3Pd"}, "name": "V₃Pd on ZnS(110)", "semiconductor": "ZnS", "semiconductor_face": "(110)", "contact": "V3Pd", "contact_structure": "relaxed from COD 1523039", "contact_space_group": "Pm-3n", "spin": "none, so any magnetic order is left out", "terminating_element": null, "segregated_element": null, "method": "Periodic cells of alternating semiconductor and contact, each with two interfaces and its own orientation of the contact, which takes the strain. The learned potential PET-MAD chose each cell's endings and arrangement. Our DFT code then relaxed all but the semiconductor's middle in r²SCAN (PAW, 480 eV). A barrier joins r²SCAN's Fermi level to the bulk's HSE06 band edges through the electrostatic potential in that middle, with spin–orbit coupling in the valence edge. It and the interface energy are means of the cell's two interfaces. The interface energy is against the bulk semiconductor and the strained contact, whose strain energy is the learned potential's, at the chemical potentials given, which are in the middle of any range that is left free, and against the pure element for any added atoms. That with no reservoir has each cell at the potentials that favour it least, of those that the two crystals allow. A relaxation has settled once its forces are under 0.12 eV/Å and the next step promises under 0.03 eV, or once they are under 0.35 eV/Å and two steps have gained under 0.03 eV.", "check_against_measurements": {"summary": "This method failed its comparison with measurements on such contacts. Against 47 published barriers of cleanly laid contacts on III–V crystals, nearly all pure metals and two on an antimony-covered face, it was 0.30 eV off (root mean square), and 0.19 eV too low on average. The difference between two contacts on one crystal was 0.22 eV off, which is worse than the 0.17 eV of predicting none, though the difference between two semiconductors under one metal did beat that. These compounds, the ordered alloys and interface energies are unchecked. So these values are this method's, and aren't known to be a real contact's.", "properties": {}}, "notes": ["with one cell, the barrier is that of the arrangement found, and another search could give a different one", "every interface is clean and at 0 K; the search lets the outer 3 to 4 Å of each crystal mix, which for a reactive metal can take up most or all of the contact, as that may be only 11 Å thick", "the search is short and can miss the lowest arrangement, and the barriers have no image lowering or band bending", "the k-mesh is shifted to leave out the zone's centre, so states at a band's very edge aren't sampled; a negative barrier means that the Fermi level lies in the band, and its size is rough", "VASP supplied the band edges' small steps from the k-mesh to the true extrema, and the spin–orbit shift", "the comparison with measurements above has no II–VI crystal; in a separate one, electron barriers on ZnS, ZnTe and CdTe were nearly 0.4 eV too low"], "caution": "Some of these results are doubtful; see the notes after them.", "electron_barrier_eV": 1.16, "hole_barrier_eV": 2.2, "hse06_band_gap_eV": 3.36, "interface_energy_J_per_m2": 0.77, "interface_energy_with_no_reservoir_J_per_m2": 1.64, "values_are": "means over the cells", "cells_without_a_result": 0, "barrier_standard_error_eV": 0.34, "barrier_standard_error_is": "from the difference between a cell's two interfaces", "chemical_potentials_against_the_elements_eV": {"Zn": -0.98, "S": -0.98, "V": -0.09, "Pd": -0.28}, "cells": [{"contact_face": "(110)", "contact_strains_percent": [-2.4, -2.4], "area_angstrom2": 61.6, "formula": "Pd12S42V44Zn36", "electron_barrier_eV": 1.16, "hole_barrier_eV": 2.2, "interface_energy_J_per_m2": 0.77, "rough_electron_barriers_at_the_semiconductors_upper_and_lower_faces_from_the_field_in_its_middle_eV": [1.5, 0.81], "k_mesh": [4, 4, 1], "largest_force_eV_per_angstrom": 0.066, "relaxation_settled": true, "thickest_mixed_layer_angstrom": 1.5, "contact_atoms": 56, "contact_atoms_over_3.6_angstrom_from_the_semiconductors": 31, "structure_from_the_learned_potential": {"lattice_angstrom": [[3.81, 5.388, 0.0], [-7.62, 5.388, 0.0], [1.942, -0.521, 37.072]], "species": ["V", "V", "V", "V", "Pd", "Pd", "Pd", "Pd", "V", "V", "V", "V", "S", "V", "V", "Zn", "V", "V", "Zn", "S", "S", "S", "S", "S", "S", "Zn", "Zn", "Zn", "Zn", "Zn", "Zn", "S", "S", "S", "S", "S", "S", "Zn", "Zn", "Zn", "S", "S", "S", "Zn", "Zn", "Zn", "S", "S", "S", "Zn", "Zn", "Zn", "S", "S", "S", "Zn", "Zn", "Zn", "S", "S", "S", "Zn", "Zn", "Zn", "S", "S", "S", "Zn", "Zn", "Zn", "S", "S", "S", "Zn", "Zn", "Zn", "S", "S", "S", "Zn", "Zn", "Zn", "Zn", "Zn", "Zn", "S", "S", "S", "S", "S", "Zn", "S", "S", "S", "V", "V", "V", "V", "V", "V", "V", "V", "V", "V", "V", "V", "Pd", "Pd", "Pd", "Pd", "V", "V", "V", "V", "V", "V", "V", "V", "V", "V", "V", "V", "Pd", "Pd", "Pd", "Pd", "V", "V", "V", "V", "V", "V", "V", "V"], "cartesian_positions_angstrom": [[0.482, 7.587, -15.53], [-0.374, 2.292, -15.475], [-4.247, 4.905, -15.46], [-3.286, 10.366, -15.357], [-1.9, 8.31, -14.594], [-1.817, 4.197, -14.538], [-5.542, 7.012, -14.503], [1.906, 5.682, -14.47], [-3.211, 6.298, -13.688], [0.566, 3.61, -13.686], [-4.198, 9.048, -13.621], [-0.52, 6.259, -13.545], [0.016, 1.154, -13.318], [-3.687, 3.377, -13.157], [-5.741, 4.91, -12.758], [1.491, 6.986, -11.944], [-2.048, 7.854, -11.868], [-2.44, 5.223, -11.82], [-4.697, 7.191, -11.759], [-0.188, 4.63, -11.738], [-3.716, 9.438, -11.342], [-4.29, 3.991, -11.034], [-1.959, 6.701, -9.662], [1.944, 6.768, -9.624], [-5.712, 6.864, -9.585], [0.052, 5.435, -9.511], [-3.775, 10.862, -9.474], [-3.899, 5.496, -9.198], [-1.888, 2.693, -7.671], [-1.938, 8.055, -7.656], [-5.699, 8.157, -7.635], [-0.009, 4.065, -7.663], [-3.778, 9.462, -7.626], [-3.824, 3.981, -7.523], [-1.91, 6.727, -5.745], [-5.711, 6.764, -5.752], [-1.898, 1.35, -5.755], [-3.822, 5.399, -5.661], [-7.605, 5.396, -5.693], [0.004, 5.385, -5.71], [-3.81, 4.041, -3.81], [-3.81, 9.429, -3.81], [0.0, 4.041, -3.81], [-1.905, 8.082, -3.81], [-5.715, 8.082, -3.81], [-1.905, 2.694, -3.81], [-1.905, 6.735, -1.905], [-5.715, 6.735, -1.905], [-1.905, 1.347, -1.905], [-3.81, 5.388, -1.905], [-3.81, 10.776, -1.905], [0.0, 5.388, -1.905], [-3.81, 4.041, 0.0], [-3.81, 9.429, 0.0], [0.0, 4.041, 0.0], [-1.905, 8.082, 0.0], [-5.715, 8.082, 0.0], [-1.905, 2.694, 0.0], [-1.905, 6.735, 1.905], [-5.715, 6.735, 1.905], [-1.905, 1.347, 1.905], [-3.81, 5.388, 1.905], [-7.62, 5.388, 1.905], [0.0, 5.388, 1.905], [-3.81, 4.041, 3.81], [-3.81, 9.429, 3.81], [0.0, 4.041, 3.81], [-1.905, 8.082, 3.81], [-5.715, 8.082, 3.81], [-1.905, 2.694, 3.81], [-1.903, 6.741, 5.723], [-5.728, 6.74, 5.755], [-1.895, 1.348, 5.691], [-3.812, 5.403, 5.69], [-7.628, 5.369, 5.729], [0.01, 5.392, 5.715], [-3.812, 4.026, 7.584], [-3.819, 9.39, 7.644], [0.011, 4.072, 7.639], [-1.867, 2.692, 7.599], [-5.75, 8.085, 7.678], [-1.9, 8.039, 7.686], [-3.736, 5.69, 9.107], [0.044, 5.601, 9.387], [3.677, 5.467, 9.41], [-1.889, 1.494, 9.524], [-5.744, 6.684, 9.636], [-1.893, 6.815, 9.639], [-4.142, 9.363, 11.517], [0.487, 4.4, 11.522], [-5.787, 7.588, 11.891], [-1.527, 9.12, 12.636], [2.102, 6.699, 12.621], [-2.071, 5.106, 12.68], [-7.114, 5.596, 12.937], [-0.475, 3.172, 13.097], [-3.198, 3.037, 13.165], [-4.229, 5.785, 13.166], [2.017, 4.429, 13.471], [0.094, 5.757, 13.649], [-3.688, 8.44, 13.667], [-1.786, 7.116, 13.944], [-6.048, 7.201, 14.543], [-5.114, 4.46, 14.856], [-2.314, 4.38, 14.893], [-1.308, 1.7, 14.885], [-3.708, 10.459, 15.542], [0.158, 3.799, 15.565], [0.091, 7.729, 15.666], [-3.708, 6.502, 15.654], [-2.278, 8.466, 16.533], [1.523, 5.743, 16.468], [-1.326, 5.762, 16.525], [-5.121, 8.499, 16.402], [-3.716, 4.429, 17.368], [0.137, 1.736, 17.309], [-1.766, 3.081, 17.354], [-5.628, 5.787, 17.334], [-3.215, 7.131, 18.226], [0.575, 4.422, 18.195], [-0.382, 7.117, 18.234], [-4.176, 9.814, 18.158], [-1.808, 5.094, 19.085], [-5.588, 7.816, 19.04], [-1.799, 9.162, 19.104], [2.007, 6.434, 19.028], [-4.179, 5.797, 19.996], [-0.362, 3.074, 19.956], [-3.236, 3.074, 19.956], [-7.036, 5.793, 19.96], [-1.82, 7.114, 20.818], [2.046, 4.435, 20.843], [0.11, 5.731, 20.822], [-3.696, 8.522, 20.838]]}, "structure_relaxed_in_r2scan": {"lattice_angstrom": [[3.81, 5.388, 0.0], [-7.62, 5.388, 0.0], [1.95, -0.534, 37.1]], "species": ["V", "V", "V", "V", "Pd", "Pd", "Pd", "Pd", "V", "V", "V", "V", "S", "V", "V", "Zn", "V", "V", "Zn", "S", "S", "S", "S", "S", "S", "Zn", "Zn", "Zn", "Zn", "Zn", "Zn", "S", "S", "S", "S", "S", "S", "Zn", "Zn", "Zn", "S", "S", "S", "Zn", "Zn", "Zn", "S", "S", "S", "Zn", "Zn", "Zn", "S", "S", "S", "Zn", "Zn", "Zn", "S", "S", "S", "Zn", "Zn", "Zn", "S", "S", "S", "Zn", "Zn", "Zn", "S", "S", "S", "Zn", "Zn", "Zn", "S", "S", "S", "Zn", "Zn", "Zn", "Zn", "Zn", "Zn", "S", "S", "S", "S", "S", "Zn", "S", "S", "S", "V", "V", "V", "V", "V", "V", "V", "V", "V", "V", "V", "V", "Pd", "Pd", "Pd", "Pd", "V", "V", "V", "V", "V", "V", "V", "V", "V", "V", "V", "V", "Pd", "Pd", "Pd", "Pd", "V", "V", "V", "V", "V", "V", "V", "V"], "cartesian_positions_angstrom": [[0.547, 7.596, -15.502], [-0.413, 2.258, -15.468], [-4.292, 4.957, -15.458], [-3.239, 10.428, -15.39], [-1.871, 8.344, -14.639], [-1.848, 4.264, -14.57], [-5.557, 7.08, -14.348], [1.868, 5.561, -14.58], [-3.219, 6.355, -13.71], [0.457, 3.593, -13.66], [-4.101, 9.19, -13.595], [-0.492, 6.32, -13.522], [-0.027, 1.065, -13.36], [-3.664, 3.311, -13.135], [-5.767, 4.876, -12.739], [1.53, 6.865, -11.988], [-2.029, 7.807, -11.904], [-2.469, 5.23, -11.919], [-4.714, 7.262, -11.769], [-0.21, 4.61, -11.704], [-3.709, 9.414, -11.267], [-4.268, 3.979, -11.031], [-1.956, 6.682, -9.639], [1.946, 6.756, -9.614], [-5.713, 6.854, -9.587], [0.045, 5.43, -9.487], [-3.772, 10.857, -9.444], [-3.902, 5.475, -9.222], [-1.891, 2.69, -7.676], [-1.939, 8.039, -7.669], [-5.698, 8.146, -7.65], [-0.007, 4.056, -7.638], [-3.778, 9.452, -7.597], [-3.828, 3.976, -7.517], [-1.911, 6.726, -5.732], [-5.709, 6.766, -5.744], [-1.898, 1.353, -5.743], [-3.823, 5.4, -5.67], [-7.605, 5.405, -5.692], [0.004, 5.391, -5.711], [-3.81, 4.041, -3.81], [-3.81, 9.429, -3.81], [0.0, 4.041, -3.81], [-1.905, 8.082, -3.81], [-5.715, 8.082, -3.81], [-1.905, 2.694, -3.81], [-1.905, 6.735, -1.905], [-5.715, 6.735, -1.905], [-1.905, 1.347, -1.905], [-3.81, 5.388, -1.905], [-3.81, 10.776, -1.905], [0.0, 5.388, -1.905], [-3.81, 4.041, 0.0], [-3.81, 9.429, 0.0], [0.0, 4.041, 0.0], [-1.905, 8.082, 0.0], [-5.715, 8.082, 0.0], [-1.905, 2.694, 0.0], [-1.905, 6.735, 1.905], [-5.715, 6.735, 1.905], [-1.905, 1.347, 1.905], [-3.81, 5.388, 1.905], [-7.62, 5.388, 1.905], [0.0, 5.388, 1.905], [-3.81, 4.041, 3.81], [-3.81, 9.429, 3.81], [0.0, 4.041, 3.81], [-1.905, 8.082, 3.81], [-5.715, 8.082, 3.81], [-1.905, 2.694, 3.81], [-1.894, 6.746, 5.722], [-5.72, 6.746, 5.739], [-1.891, 1.342, 5.684], [-3.807, 5.41, 5.687], [-7.616, 5.374, 5.734], [0.011, 5.391, 5.722], [-3.795, 4.032, 7.575], [-3.8, 9.402, 7.637], [0.015, 4.061, 7.63], [-1.863, 2.686, 7.592], [-5.73, 8.092, 7.677], [-1.883, 8.05, 7.693], [-3.711, 5.706, 9.098], [0.051, 5.57, 9.414], [3.698, 5.463, 9.445], [-1.889, 1.474, 9.496], [-5.718, 6.692, 9.599], [-1.864, 6.824, 9.637], [-4.154, 9.443, 11.522], [0.421, 4.322, 11.555], [-5.72, 7.598, 11.842], [-1.576, 9.174, 12.678], [2.049, 6.725, 12.598], [-2.112, 5.16, 12.67], [-7.166, 5.702, 12.984], [-0.354, 3.012, 13.192], [-3.23, 3.067, 13.151], [-4.274, 5.786, 13.18], [2.005, 4.467, 13.507], [0.085, 5.781, 13.658], [-3.715, 8.486, 13.733], [-1.813, 7.141, 13.883], [-6.022, 7.188, 14.507], [-5.112, 4.446, 14.885], [-2.312, 4.382, 14.845], [-1.372, 1.679, 14.883], [-3.707, 10.471, 15.582], [0.128, 3.761, 15.612], [0.062, 7.73, 15.683], [-3.695, 6.482, 15.68], [-2.299, 8.466, 16.561], [1.532, 5.72, 16.499], [-1.314, 5.766, 16.523], [-5.13, 8.483, 16.422], [-3.71, 4.426, 17.372], [0.116, 1.725, 17.32], [-1.792, 3.064, 17.349], [-5.613, 5.779, 17.352], [-3.216, 7.141, 18.245], [0.568, 4.405, 18.219], [-0.391, 7.102, 18.228], [-4.187, 9.808, 18.189], [-1.803, 5.088, 19.087], [-5.616, 7.791, 19.062], [-1.789, 9.16, 19.13], [1.998, 6.429, 19.058], [-4.158, 5.822, 20.053], [-0.369, 3.075, 19.953], [-3.228, 3.072, 19.949], [-7.051, 5.756, 19.938], [-1.831, 7.096, 20.86], [2.013, 4.402, 20.835], [0.112, 5.756, 20.843], [-3.719, 8.449, 20.844]]}}], "notes_on_the_results": {"notes": ["in cell 1 the two interfaces together are rich in the semiconductor's anions, as the search could choose among a face's endings and add atoms; a real contact with fewer to draw on could have another barrier", "the search could add or remove atoms at the chemical potentials given, as if from a reservoir, and the interface energy includes what that gained; had the two crystals been their only source, with pure elements left over, the same cells would give 1.64 J/m², or less if those elements reacted in turn", "the calculated gap is 0.2 to 0.4 eV narrower than the measured one"]}, "run_times": ["structure search with the learned potential PET-MAD (134 atoms): 652 s on 16 vCPUs (AMD EPYC).", "r²SCAN relaxation in our DFT code (134 atoms): 459 s on 16 vCPUs (Intel Xeon).", "r²SCAN single point in our DFT code (134 atoms): 736 s on 16 vCPUs (AMD EPYC)."]}